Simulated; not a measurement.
{"formula": "ZnFe2O4", "space_group": "P3m1", "property": "relaxed structure and formation energy", "method": {"name": "r²SCAN+U (U = 2.5 eV on Fe)", "program": "dft", "known_error": "On oxides and halides with a U in our tests, it missed measured formation enthalpies by 0.03 eV per atom and volumes by 1% on average. Its competing phases and elements may have used any of our builds. Put on one zero, their energies agreed within 0.13 meV per atom in nine of ten, but about one magnetic run in fifty ended in another state."}, "notes": ["A learned potential took the relaxation's first steps, and DFT finished it. No distortion of lower symmetry was looked for, except any that an order of spins or orbitals brings, so the crystal may be unstable against one.", "The hull is built from a list of measured and predicted phases of these elements, in the same method. Most of those were relaxed by a learned potential and then loosely by DFT, which in a few left the potential's cell as it was.", "The energies of the metals with a U, and of O₂, F₂ and Cl₂, each have a shift that is fitted to measured formation enthalpies.", "A label such as Zn1 counts that element's sites, in the structure's order.", "The formation energy is relative to hcp Zn, Fe's fitted energy and O₂'s fitted energy.", "In our tests on oxides, the gap in r²SCAN with a U missed measured ones by 0.5 eV on average, and was about as often too wide as too narrow.", "r²SCAN+U can choose the wrong magnetic order, or give one to a crystal that really has none."], "caution": "Some of these results are doubtful; see the notes after them.", "values": {"formation_energy_eV_per_atom": -1.7, "energy_above_hull_meV_per_atom": 5, "band_gap_eV": 1.71, "gap_is_direct": false, "least_direct_gap_eV": 1.78, "density_g_per_cm3": 5.32, "volume_Å3_per_atom": 10.75, "magnetic_order": "ferrimagnetic", "kind_of_order_is_decided_in_this_method": true, "net_moment_μB_per_formula_unit": 1.67, "dimensions_of_bonding": 3, "is_polar": true, "nearest_neighbours_Å": {"Fe–O": 1.9, "Zn–O": 1.95}, "neighbours": {"Zn1, Zn2, Zn4, Zn5 and Zn6": "4 O at 1.95 to 2.01 Å [ZnO₄ tetrahedron]", "Zn3": "6 O (3 at 2.06 and 3 at 2.14 Å) [ZnO₆ octahedron, angles 85 to 95°]", "Fe1, Fe2, Fe4, Fe5 and Fe6": "6 O at 2.00 to 2.09 Å [FeO₆ octahedron, angles 84 to 95°]", "Fe3": "4 O at 1.90 Å [FeO₄ tetrahedron]", "O1, O2, O3, O4, O5, O8, O9, O10 and O11": "1 Zn at 1.97 to 2.01 Å and 3 Fe at 2.01 to 2.04 Å", "O6": "4 Fe (1 at 1.90 and 3 at 2.09 Å)", "O7": "2 Zn at 1.95 and 2.06 Å and 2 Fe at 2.00 Å", "O12": "3 Fe (1 at 1.90 and 2 at 2.04 Å) and 1 Zn at 2.14 Å"}, "shortest_distances_of_other_pairs_Å": {"Zn–Fe": 2.94, "Fe–Fe": 2.95, "Zn–Zn": 3.5}, "lowest_mixture_of_other_formulas": [{"formula": "Fe2O3", "space_group": "R-3c", "share_of_atoms": 0.714, "formation_energy_eV_per_atom": -1.703, "structure_is_from": "the Materials Project"}, {"formula": "ZnO", "space_group": "P6_3mc", "share_of_atoms": 0.286, "formation_energy_eV_per_atom": -1.71, "structure_is_from": "the Materials Project"}], "energy_above_that_mixture_meV_per_atom": 5}, "measured": ["Measured on ZnFe2O4 (spinel, Fd-3m): band gap 1.92 eV.", "Measured on ZnFe2O4 (spinel, Fd-3m): density 5.33 g/cm³ (specific gravity).", "Measured on ZnFe2O4 (franklinite, Fd-3m): density 5.32 g/cm³.", "Measured on ZnFe2O4 (franklinite, Fd-3m): formation enthalpy -1188.1 kJ/mol (298.15 K).", "Measured on ZnFe2O4 (Fd-3m): formation enthalpy -1171.6 kJ/mol (298 K).", "Measured on Fe2ZnO4 (cubic, Fd-3m): formation enthalpy -1171 kJ/mol, or -1.734 eV/atom.", "Measured on ZnFe2O4 (Fd-3m): optical gap 1.92 eV.", "Measured on ZnFe2O4 (spinel, Fd-3m): optical gap 1.9 eV (indirect).", "Measured on ZnFe2O4 (spinel, Fd-3m): smallest direct gap 2.3 eV (optical).", "Measured on ZnFe2O4 (spinel, Fd-3m): smallest direct gap 2.33 eV (ceramic, optical, partially inverted spinel, diffuse reflectance).", "Measured on ZnFe2O4 (Fd-3m): volume 10.74 Å³/atom (diffraction)."], "structure": {"cell": {"a": 5.971, "c": 14.626}, "sites": [["Zn", "1a", 0, 0, 0], ["Zn", "1a", 0, 0, 0.2496], ["Zn", "1a", 0, 0, 0.623], ["Zn", "1b", "1/3", "2/3", 0.3355], ["Zn", "1b", "1/3", "2/3", 0.58], ["Zn", "1c", "2/3", "1/3", 0.917], ["Fe", "1b", "1/3", "2/3", 0.9597], ["Fe", "1c", "2/3", "1/3", 0.2935], ["Fe", "1c", "2/3", "1/3", 0.6682], ["Fe", "3d", 0.1671, 0.8329, 0.7913], ["Fe", "3d", 0.5002, 0.4998, 0.1258], ["Fe", "3d", 0.8352, 0.1648, 0.4594], ["O", "1a", 0, 0, 0.3841], ["O", "1a", 0, 0, 0.8636], ["O", "1b", "1/3", "2/3", 0.1995], ["O", "1b", "1/3", "2/3", 0.7173], ["O", "1c", "2/3", "1/3", 0.0514], ["O", "1c", "2/3", "1/3", 0.5385], ["O", "3d", 0.156, 0.844, 0.5354], ["O", "3d", 0.1796, 0.8204, 0.045], ["O", "3d", 0.4858, 0.5142, 0.8719], ["O", "3d", 0.5142, 0.4858, 0.3792], ["O", "3d", 0.8195, 0.1805, 0.2053], ["O", "3d", 0.8388, 0.1612, 0.7143]], "relaxed_in": "r²SCAN+U (U = 2.5 eV on Fe)", "before_relaxation": {"source": "a calculated one from the Materials Project", "space_group": "P3m1", "cell": {"a": 6.065, "c": 14.85}, "sites": [["Zn", "1a", 0, 0, 0], ["Zn", "1a", 0, 0, 0.2495], ["Zn", "1a", 0, 0, 0.6231], ["Zn", "1b", "1/3", "2/3", 0.3351], ["Zn", "1b", "1/3", "2/3", 0.5796], ["Zn", "1c", "2/3", "1/3", 0.9173], ["Fe", "1b", "1/3", "2/3", 0.9596], ["Fe", "1c", "2/3", "1/3", 0.2927], ["Fe", "1c", "2/3", "1/3", 0.6679], ["Fe", "3d", 0.1677, 0.8323, 0.7919], ["Fe", "3d", 0.5002, 0.4998, 0.1256], ["Fe", "3d", 0.8354, 0.1646, 0.4585], ["O", "1a", 0, 0, 0.3839], ["O", "1a", 0, 0, 0.8631], ["O", "1b", "1/3", "2/3", 0.1982], ["O", "1b", "1/3", "2/3", 0.7179], ["O", "1c", "2/3", "1/3", 0.0518], ["O", "1c", "2/3", "1/3", 0.5369], ["O", "3d", 0.1557, 0.8443, 0.5339], ["O", "3d", 0.1804, 0.8196, 0.0448], ["O", "3d", 0.4858, 0.5142, 0.8717], ["O", "3d", 0.515, 0.485, 0.3785], ["O", "3d", 0.8195, 0.1805, 0.2044], ["O", "3d", 0.8398, 0.1602, 0.7142]]}}, "notes_on_the_results": {"notes": ["Through their 4 O, Zn1, Zn2, Zn4 and Zn6 each share corners with 12 Fe. Through its 6 O, Zn3 shares edges with 6 Fe, and corners with 3 Zn (Zn–O–Zn 122°) and 3 Fe. Through its 4 O, Zn5 shares corners with 3 Zn (Zn–O–Zn 122°) and 9 Fe. Through its 4 to 6 O, each Fe shares edges with 0 to 1 Zn and 0 to 6 Fe, and corners with 3 to 6 Zn and 0 to 9 Fe (Fe–O–Fe 124°).", "Another structure of this formula, one from the Materials Project in space group Fd-3m, lies 5 meV per atom below the crystal, which counts as a tie, and has nearly the same volume.", "Occupations of the d shells' natural orbitals, out of 1 for each spin, with U = 2.5 eV on Fe: Fe1, majority 1.00 × 3, 0.99 × 2 and minority 0.27 × 2, 0.08 × 3; Fe2, majority 1.00 × 3, 0.99 × 2 and minority 0.27 × 2, 0.08 × 3; Fe3, majority 0.99 × 5 and minority 0.21 × 3, 0.13 × 2; Fe4, majority 1.00 × 3, 0.99 × 2 and minority 0.28, 0.27, 0.09, 0.08 × 2. Other sites are left out.", "The band gap runs from the top of the valence bands at a point near k = (0, 0.08, 0.17) in the majority spin to the bottom of the conduction bands at Γ in the other. At their nearest, the two edges' k-points lie 0.12 Å⁻¹ apart. The least direct gap within one spin lies at A. Here k is in the reciprocal axes of the conventional cell."]}, "run_times": {"relaxation_and_ground_state": ["The learned potential PET-OMat, first guess at the structure, which DFT may not use (42 atoms): 9 s on 4 vCPUs (AMD EPYC).", "r²SCAN+U single point, 73 runs (spin-polarised): from 16 s (42 atoms, 36 k-points, light settings) to 2.9 min (84 atoms, 98 k-points) on 16 vCPUs, summing to 45 min.", "r²SCAN+U relaxation, 3 runs (spin-polarised): from 33 s (42 atoms, 36 k-points, 5 steps) to 1.9 min (84 atoms, 16 k-points, 6 steps) on 16 vCPUs (Intel Xeon), summing to 3.0 min.", "r²SCAN+U single point (42 atoms, 36 k-points, spin-polarised): 3.1 min on 16 vCPUs (Intel Xeon).", "r²SCAN+U single point (42 atoms, 36 k-points, light settings): 3.3 min on 4 vCPUs (AMD EPYC).", "r²SCAN+U single point with band energies, 2 runs (42 atoms, 196 k-points, spin-polarised): 1.8 min (bands at 34 k-points) and 2.1 min (bands at 20 k-points) on 16 vCPUs (Intel Xeon).", "Together these used 15 vCPU-hours."]}}